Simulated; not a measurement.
{"formula": "Ti2MnIr2AgGa2", "space_group": "P-4m2", "property": "electric field gradients and quadrupole couplings", "method": {"name": "r²SCAN", "program": "dft", "known_error": "These runs use the DFT code's usual PAW data, as the ground state did."}, "notes": ["The gradients are for atoms at rest. Vzz is the tensor's principal value of largest size. A coupling is the size of eQVzz/h, for the isotope's tabulated quadrupole moment Q (Stone, IAEA, INDC(NDS)-0833, 2021). A site's number counts its element's sites in the structure's order.", "Spin–orbit coupling is left out, which can move the gradients at and beside Ir. In our tests it moved some heavy elements' by next to nothing, and Bi's in Bi₂Se₃ by over half.", "The gradients are those of the magnetic state, whose order, uneven filling of the orbitals or slight distortion can give a site a gradient or an asymmetry that the structure's symmetry forbids. Where it makes a site's atoms differ, the largest is given. An NQR line leaves out the hyperfine field of that order, which would split it.", "The remaining notes are on the crystal's structure and ground state.", "r²SCAN can give a metal moments that are too large, or that the real one lacks, and can choose the wrong order."], "caution": "Some of these results are doubtful; see the notes after them.", "structure": {"cell": {"a": 4.433, "c": 6.001}, "sites": [["Ti", "2g", 0, 0.5, 0.2439], ["Mn", "1a", 0, 0, 0], ["Ir", "1b", 0.5, 0.5, 0], ["Ir", "1d", 0, 0, 0.5], ["Ag", "1c", 0.5, 0.5, 0.5], ["Ga", "2g", 0, 0.5, 0.755]], "relaxed_in": "r²SCAN", "starting_structure": "a calculated one from the Open Quantum Materials Database"}, "values": {"sites": {"Ti": {"Vzz_1e21_V_per_m2": -0.23, "asymmetry": 0.16, "isotope": "49Ti", "quadrupole_coupling_size_MHz": 1.35, "highest_NQR_line_MHz": 0.288}, "Mn": {"Vzz_1e21_V_per_m2": -0.07, "asymmetry": 0.0, "isotope": "55Mn", "quadrupole_coupling_size_MHz": 0.569, "highest_NQR_line_MHz": 0.171}, "Ir1": {"Vzz_1e21_V_per_m2": 5.28, "asymmetry": 0.0, "Vzz_axis": "along c", "isotope": "191Ir", "quadrupole_coupling_size_MHz": 104, "highest_NQR_line_MHz": 52.1}, "Ir2": {"Vzz_1e21_V_per_m2": -2.96, "asymmetry": 0.0, "Vzz_axis": "along c (towards a neighbouring Mn)", "isotope": "191Ir", "quadrupole_coupling_size_MHz": 58.3, "highest_NQR_line_MHz": 29.2}, "Ag": {"Vzz_1e21_V_per_m2": -1.93, "asymmetry": 0.0}, "Ga": {"Vzz_1e21_V_per_m2": 1.72, "asymmetry": 0.42, "isotope": "69Ga", "quadrupole_coupling_size_MHz": 7.09, "highest_NQR_line_MHz": 3.65}}}, "ground_state": {"method": "r²SCAN", "program": "dft", "energy_above_hull_meV_per_atom": 130, "magnetic_order": "antiferromagnetic"}, "notes_on_the_results": {"notes": ["By Löwdin's projections in the DFT code, Ir1's d orbitals hold 8.07 electrons, and dxy + dx²−y² − (dxz + dyz)/2 − dz² is −0.03, with z along the axis of Vzz; Ir2's d orbitals hold 8.09 electrons, and dxy + dx²−y² − (dxz + dyz)/2 − dz² is +0.10, with z along the axis of Vzz. These counts move charge from anions to cations, so they compare only between sites with like neighbours, and to about 0.03 electron. A positive imbalance makes Vzz more positive, but uneven p orbitals, which aren't counted, often outweigh it.", "The gradient at Ir1 and Ir2 is less sure than the known error says.", "At Ti, Mn, Ag and Ga, a coarser mesh of k-points may change the gradient by up to a quarter, or by 0.04 × 10²¹ V/m² where it is small."]}, "run_times": {"this_property": ["r²SCAN single point with electric field gradients (16 atoms, 800 k-points, spin-polarised): 2.8 min on 16 vCPUs (Intel Xeon).", "r²SCAN single point with electric field gradients on a coarser k-mesh as a check (16 atoms, 392 k-points, spin-polarised): 4.6 min on 4 vCPUs (Intel Xeon).", "r²SCAN single point (16 atoms, 392 k-points, spin-polarised): 24 s on 16 vCPUs (AMD EPYC).", "Together these used 70 vCPU-minutes."]}}